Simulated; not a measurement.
{"formula": "Ca2CuZn4Ga3", "space_group": "P-4m2", "property": "Bader charges", "method": {"name": "r²SCAN, with Bader's analysis of the density", "program": "our DFT code", "known_error": "In our tests on over 100 crystals, our DFT code's and VASP's mean charges of an element differed by 0.01 e in the median, and by about 0.3 e at most, in perchlorates, where our DFT code's match a calculation with all the electrons."}, "notes": ["Sites are numbered by element in the order of the structure's list, and are given only where an element's atoms differ by 0.05 e or more.", "A Bader charge is not an oxidation state: in a salt it's usually smaller, and in an alloy it also counts how the atoms share the space.", "Our own script averages the atoms' charges, and gives any maximum of the density on a bond between two like atoms of a non-metal or metalloid to those atoms.", "Electrons between the atoms, as in an electride, count as an atom's unless the density has a maximum there."], "structure": {"cell": {"a": 4.159, "c": 10.627}, "sites": [["Ca", "2g", 0, 0.5, 0.2459], ["Cu", "1a", 0, 0, 0], ["Zn", "1c", 0.5, 0.5, 0.5], ["Zn", "1d", 0, 0, 0.5], ["Zn", "2g", 0, 0.5, 0.8709], ["Ga", "1b", 0.5, 0.5, 0], ["Ga", "2g", 0, 0.5, 0.6383]], "relaxed_in": "r²SCAN", "starting_structure": "a calculated one from the Alexandria database"}, "values": {"mean_charges_e": {"Ca": 1.4, "Cu": -0.35, "Zn": -0.27, "Ga": -0.46}, "charges_of_unlike_sites_e": {"Zn1": -0.15, "Zn2": -0.15, "Zn3": -0.38, "Ga1": -0.26, "Ga2": -0.56}, "mean_basin_volumes_Å3": {"Ca": 14.3, "Cu": 17.7, "Zn": 18.4, "Ga": 21.4}}, "ground_state": {"method": "r²SCAN", "program": "our DFT code", "energy_above_hull_meV_per_atom": 57, "magnetic_order": "none"}, "run_times": {"this_property": ["Our DFT code, r²SCAN single point with Bader charges (10 atoms, 486 k-points): 43 s on 4 vCPUs (AMD EPYC)."]}}